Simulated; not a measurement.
{"formula": "Ag2Nb(S2)(P2S6)", "space_group": "Pnma", "property": "an insulator's quasiparticle gap, as photoemission measures it", "method": {"name": "G₀W₀, starting from the crystal as relaxed in r²SCAN", "program": "dft", "settings": {"start": "r²SCAN"}, "as_run": ["G₀W₀ from r²SCAN, by the DFT code, on the structure that r²SCAN relaxed in the DFT code, with the screening's full dependence on frequency and without spin–orbit coupling or phonons."], "by_quantity": ["band gap, least direct gap: G₀W₀ from r²SCAN"], "in_general": "One step of many-body perturbation theory corrects a starting functional's band edges for screened exchange and correlation. Excitons, phonons and spin–orbit coupling, which usually lower absorption edges, are left out. Started from r²SCAN it averaged 0.1 eV above 24 simple solids' measured gaps, and started from HSE06 0.3, scattering by 0.2. Those tests extrapolated the basis, where this calculation takes the DFT code's correction for it, and their errors needn't hold where compact d or f levels form a band edge. The DFT code calculates the quasiparticle levels. Our own scripts extrapolate them in k-points, apply the DFT code's correction for the incomplete basis, interpolate the corrections onto the crystal's denser bands, and for heavy atoms may estimate spin–orbit coupling from its effect in r²SCAN."}, "notes": ["G₀W₀ from r²SCAN, by the DFT code, on the structure that r²SCAN relaxed in the DFT code, with the screening's full dependence on frequency and without spin–orbit coupling or phonons."], "caution": "Some of these results are doubtful; see the notes after them.", "structure": {"cell": {"a": 12.395, "b": 26.633, "c": 6.813}, "sites": [["Ag", "8d", 0.0819, 0.0552, -0.0039], ["Ag", "8d", 0.1559, 0.0395, 0.5436], ["Nb", "8d", 0.1385, 0.696, 0.9753], ["P", "8d", 0.1128, 0.6064, 0.3172], ["P", "8d", 0.1646, 0.6073, 0.6352], ["S", "4c", 0.0268, 0.25, 0.049], ["S", "4c", 0.1963, 0.25, 0.5051], ["S", "4c", 0.2911, 0.25, 0.7453], ["S", "4c", 0.4335, 0.25, 0.2084], ["S", "8d", 0.0136, 0.6644, 0.2591], ["S", "8d", 0.0284, 0.6215, 0.7892], ["S", "8d", 0.0373, 0.538, 0.2902], ["S", "8d", 0.2469, 0.541, 0.6813], ["S", "8d", 0.2373, 0.166, 0.1872], ["S", "8d", 0.2475, 0.6206, 0.1576]], "relaxed_in": "r²SCAN", "starting_structure": "a measured one from the Crystallography Open Database"}, "values": {"band_gap_by_G₀W₀_from_r²SCAN_in_eV": 2.9, "least_direct_gap_by_G₀W₀_from_r²SCAN_in_eV": 2.96, "excess_of_the_least_direct_gap_over_the_band_gap_by_G₀W₀_from_r²SCAN_in_eV": 0.06}, "notes_on_the_results": {"notes": ["Band gap by G₀W₀: 2.90 eV, indirect, from Γ to a point near k = (0.08, 0, 0.22). At their nearest, the two edges' k-points lie 0.21 Å⁻¹ apart. The least direct gap is 2.96 eV, at Γ. Other k-points, in another valley or along a flat band, lie so near an edge in energy that whether the gap is direct is too close to tell. Taken at face value, the valence band is 0.04 eV lower at the zone-boundary point k = (0.5, 0, 0) than at Γ. Here k is in the reciprocal axes of the conventional cell.", "In r²SCAN, G₀W₀'s two edge states lie 1.92 eV apart. With bare exact exchange in place of r²SCAN's exchange and correlation they would lie 8.3 eV apart, so screening takes back 5.4 eV. The quasiparticles' weights Z are 0.76 at the top and 0.77 at the bottom.", "Convergence: 4 k-points, with the screening and the empty bands cut off at 100 eV, give an unconverged 2.77 eV between the final edge states. Extrapolating the mesh, from 2 and 4 points, changes that by 0.00 eV. The DFT code's own correction for the incomplete basis, taken from two further runs on that finer mesh, one without it and one with it and with the program's own choice of bands and screening cutoff, changes those states' separation by +0.13 eV. An edge lies between the mesh's points, where the correction is interpolated. The numerical error is about ±0.25 eV, mostly from the basis. That error's share from the basis isn't measured for this crystal, but is taken as 40% of the correction, and at least 0.25 eV.", "The compact d levels of Ag converge very slowly with the basis in GW, so where they form a band edge, the gap rests on the DFT code's correction for that basis, and may be off by a few tenths of an eV. Spin–orbit coupling changes r²SCAN's gap by under 0.02 eV."], "on_the_method": {"caveats": ["The compact d levels of Ag converge very slowly with the basis in GW, so where they form a band edge, the gap rests on the DFT code's correction for that basis, and may be off by a few tenths of an eV.", "An edge lies between the mesh's points, where the correction is interpolated. The numerical error is about ±0.25 eV, mostly from the basis. That error's share from the basis isn't measured for this crystal, but is taken as 40% of the correction, and at least 0.25 eV."], "uncertainty_of_the_calculation": {"band gap": "0.25 eV"}}}, "run_times": {"this_calculation": ["G₀W₀@r²SCAN quasiparticle energies with their ground state, 2 runs (104 atoms, 5,543 bands, 100 eV screening cutoff): 4.5 min (2 k-points) and 9.3 min (4 k-points) on 60 vCPUs.", "G₀W₀@r²SCAN quasiparticle energies without the basis correction, with their ground state (104 atoms, 4 k-points, 5,543 bands, 100 eV screening cutoff): 3.6 min on 60 vCPUs (Intel Xeon).", "G₀W₀@r²SCAN quasiparticle energies with the basis correction, with their ground state (104 atoms, 4 k-points, 3,104 bands, 100 eV screening cutoff): 2.7 min on 60 vCPUs (Intel Xeon).", "r²SCAN single point with band energies, 2 runs (104 atoms, 6 k-points): 46 s (bands at 1 k-point) and 51 s (bands at 2 k-points) on 16 vCPUs.", "r²SCAN+SOC single point with band energies (104 atoms, 6 k-points, with a search for the band edges over many further k-points): 7.0 min on 16 vCPUs (AMD EPYC).", "Together these used 22 vCPU-hours."]}}